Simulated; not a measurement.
{"material": "amorphous Hf₂Si₂O₅N₂", "defect": "Si in place of O", "method": "These results are calculated by density functional theory, in the hybrid HSE06 unless a key names another functional. The film is modelled by 6 periodic cells, with no surface, which were chosen from 12 for a low energy, a wide gap and few dangling bonds. First the learned potential PET-MAD-S 1.6 quenched them from the melt at about 70 K/ps, with springs to keep hot anions from pairing. r²SCAN then aged each by keeping whichever of over 100 local disturbances lowered it, and r²SCAN+rVV10 relaxed it to zero stress. Plain r²SCAN then relaxed its atoms once more. Each site is a random O atom of a cell. The film only relaxes about the defect, and isn't melted or annealed with it, so an impurity that was there during growth may be bonded otherwise. Our plane-wave PAW DFT code relaxed each charge at fixed volume and spin, first in r²SCAN (500 eV) from distorted starts and from the neighbouring charges' structures, and then in HSE06 (450 eV) from the best of those, at Γ. Spin–orbit coupling and zero-point motion are left out. Charged cells have Kumagai and Oba's correction, and vertical levels that of Gake et al., both in our own code, with the film's dielectric constants from perturbation theory in r²SCAN, at Γ in one to three of its cells. A carrier that is trapped away from the defect gets a point charge of its own, even in a neutral cell. Where such a neutral has one pair and no spin, the defect's point charge is shifted by the dipole of the ions' moves. With a distant carrier the correction is rough, and can be off by more than the error stated below.", "known_error": "In our tests, mostly on vacancies, H and main-group guests in oxides and nitrides, a site's thermodynamic level in HSE06 moved by 0.05 eV in VASP at the same structures (root mean square), by 0.2 in a cell four times as large, and by 0.2 with 60% more starts, which moved a mean of six sites by 0.1. Most hardly moved, and a few by 1 eV or more. Those starts moved HSE06's vertical levels by 0.4 eV, and formation energies in both HSE06 and r²SCAN by 0.2, apart from two sites in Si₃N₄. Where we compared them, HSE06's gaps of such cells lay from about 1.5 eV under measured ones (SiO₂ and AlN) to about 1 over (Nb₂O₅), so whether a level near an edge is in a real film's gap isn't settled.", "check_against_measurements": "We found no measured level of an identified defect in an amorphous nitride. In HSE06, eleven vertical levels in amorphous oxides were 0.9 eV from measured absorption, photoemission and detrapping energies (root mean square), which misses our bar of 0.6, though an absorption also has the attraction that these leave out. The error in a change was 1.2 eV, against 2.1 for predicting none. HSE06's thermodynamic levels in two silicate glasses failed against redox potentials in melts: under 80% of pairs were in order, and changes were worse than predicting none. A melt compensates each charge and these cells don't, and the errors follow the defect's charge, by about 1 eV for each unit.", "definitions": "A level is the Fermi level at which two relaxed charges are equal in energy, whatever barrier lies between them. A vertical level keeps the atoms of its first charge, and has no attraction between electron and hole. Each method's edges are its own highest filled and lowest empty levels of the same cell with nothing added. They can be tail states, and they and the film's own traps can lie on the miscoordinated atoms that a fast quench leaves. U is the level at which a charge gains an electron less that at which it loses one. It is given only at sites where every carrier is on or beside the defect, so its mean needn't be the difference of the mean levels. A carrier counts as spread if under about half of it lies in a sphere of 15 atoms' volume. So small a cell can't hold a shallow, hydrogen-like state. A state with no unpaired electron is spin-restricted. Some vertical levels' final states were also tried with two unpaired electrons, of parallel or opposed spins, and the lowest that is on or beside the defect counts. Each method has its own state of each charge, which is the lowest that it found before any correction, except that one with a spread carrier has to be 0.7 eV lower to count, and one with a carrier trapped elsewhere 0.5 eV. Charges that weren't tried can be lower, as the film itself can trap further carriers. A bond is any contact within 0.45 Å of the covalent radii's sum that no third atom bridges at over 80°. But two cations, or two anions, that have two N or O neighbours in common count as bonded only if they share a filled orbital near the gap. Formation energies have the Fermi level at the method's own valence edge, and exchange atoms with Si and O₂ molecules. They leave out what the glass itself gained, where undoing the defect shows a gain.", "charges_tried": ["+2", "+1", "0", "−1", "−2"], "sites": 6, "levels": [{"charges": "+2/+1", "above_valence_edge_in_hse06_ev": {"mean": 2.96, "standard_deviation": 0.4, "sites": 6}, "below_conduction_edge_in_hse06_ev": {"mean": 1.42, "standard_deviation": 0.42, "sites": 6}, "above_valence_edge_by_site_in_hse06_ev": [3.55, 2.65, 3.07, 2.93, 2.41, 3.17], "above_valence_edge_in_r2scan_ev": {"mean": 2.26, "standard_deviation": 0.38, "sites": 6}, "notes_on_hse06": ["At 1 of the 6 sites the spin changes on the atoms beside the Si, and hardly on the Si itself."]}, {"charges": "+1/0", "above_valence_edge_in_hse06_ev": {"mean": 2.21, "standard_deviation": 0.61, "sites": 6}, "below_conduction_edge_in_hse06_ev": {"mean": 2.17, "standard_deviation": 0.77, "sites": 6}, "above_valence_edge_by_site_in_hse06_ev": [1.64, 2.82, 2.41, 2.95, 1.5, 1.97], "above_valence_edge_where_all_carriers_are_on_or_beside_the_defect_in_hse06_ev": {"mean": 2.36, "standard_deviation": 0.55, "sites": 5}, "above_valence_edge_in_r2scan_ev": {"mean": 1.62, "standard_deviation": 0.58, "sites": 6}, "notes_on_hse06": ["At 1 of the 6 sites the spin changes on the atoms beside the Si, and hardly on the Si itself.", "At 1 of the 6 sites neither charge is the lowest anywhere in the gap.", "At 1 of the 6 sites a carrier lies mainly on the film's atoms beyond the defect's first neighbours at charge 0, in a trap that the film has anyway or that the defect made."]}, {"charges": "0/−1", "above_valence_edge_in_hse06_ev": {"mean": 3.63, "standard_deviation": 0.41, "sites": 6}, "below_conduction_edge_in_hse06_ev": {"mean": 0.76, "standard_deviation": 0.43, "sites": 6}, "above_valence_edge_by_site_in_hse06_ev": [3.53, 3.48, 4.02, 2.92, 3.89, 3.94], "above_valence_edge_where_all_carriers_are_on_or_beside_the_defect_in_hse06_ev": {"mean": 3.47, "standard_deviation": 0.42, "sites": 4}, "above_valence_edge_in_r2scan_ev": {"mean": 2.91, "standard_deviation": 0.43, "sites": 6}, "notes_on_hse06": ["At 1 of the 6 sites the spin changes on the atoms beside the Si, and hardly on the Si itself.", "At 1 of the 6 sites a carrier lies mainly on the film's atoms beyond the defect's first neighbours at charge −1, in a trap that the film has anyway or that the defect made.", "At 1 of the 6 sites a carrier lies mainly on the film's atoms beyond the defect's first neighbours at charge 0, in a trap that the film has anyway or that the defect made."]}, {"charges": "−1/−2", "above_valence_edge_in_hse06_ev": {"mean": 3.39, "standard_deviation": 0.36, "sites": 6}, "below_conduction_edge_in_hse06_ev": {"mean": 1.0, "standard_deviation": 0.54, "sites": 6}, "above_valence_edge_by_site_in_hse06_ev": [2.78, 3.68, 3.63, 3.51, 3.13, 3.62], "above_valence_edge_where_all_carriers_are_on_or_beside_the_defect_in_hse06_ev": {"mean": 3.34, "standard_deviation": 0.38, "sites": 5}, "above_valence_edge_in_r2scan_ev": {"mean": 2.76, "standard_deviation": 0.3, "sites": 6}, "notes_on_hse06": ["At 1 of the 6 sites the spin changes on the atoms beside the Si, and hardly on the Si itself.", "At 1 of the 6 sites a carrier lies mainly on the film's atoms beyond the defect's first neighbours at charge −1, in a trap that the film has anyway or that the defect made."]}, {"charges": "+2/0", "above_valence_edge_in_hse06_ev": {"mean": 2.59, "standard_deviation": 0.34, "sites": 6}, "below_conduction_edge_in_hse06_ev": {"mean": 1.8, "standard_deviation": 0.49, "sites": 6}, "above_valence_edge_by_site_in_hse06_ev": [2.6, 2.73, 2.74, 2.94, 1.96, 2.57], "above_valence_edge_where_all_carriers_are_on_or_beside_the_defect_in_hse06_ev": {"mean": 2.72, "standard_deviation": 0.15, "sites": 5}, "above_valence_edge_in_r2scan_ev": {"mean": 1.94, "standard_deviation": 0.32, "sites": 6}, "notes_on_hse06": ["At 1 of the 6 sites a carrier lies mainly on the film's atoms beyond the defect's first neighbours at charge 0, in a trap that the film has anyway or that the defect made."]}, {"charges": "+1/−1", "above_valence_edge_in_hse06_ev": {"mean": 2.92, "standard_deviation": 0.25, "sites": 6}, "below_conduction_edge_in_hse06_ev": {"mean": 1.46, "standard_deviation": 0.43, "sites": 6}, "above_valence_edge_by_site_in_hse06_ev": [2.58, 3.15, 3.22, 2.93, 2.7, 2.95], "above_valence_edge_where_all_carriers_are_on_or_beside_the_defect_in_hse06_ev": {"mean": 2.86, "standard_deviation": 0.22, "sites": 5}, "above_valence_edge_in_r2scan_ev": {"mean": 2.26, "standard_deviation": 0.26, "sites": 6}, "notes_on_hse06": ["At 4 of the 6 sites neither charge is the lowest anywhere in the gap.", "At 1 of the 6 sites a carrier lies mainly on the film's atoms beyond the defect's first neighbours at charge −1, in a trap that the film has anyway or that the defect made."]}, {"charges": "0/−2", "above_valence_edge_in_hse06_ev": {"mean": 3.51, "standard_deviation": 0.28, "sites": 6}, "below_conduction_edge_in_hse06_ev": {"mean": 0.88, "standard_deviation": 0.41, "sites": 6}, "above_valence_edge_by_site_in_hse06_ev": [3.15, 3.58, 3.82, 3.21, 3.51, 3.78], "above_valence_edge_where_all_carriers_are_on_or_beside_the_defect_in_hse06_ev": {"mean": 3.51, "standard_deviation": 0.31, "sites": 5}, "above_valence_edge_in_r2scan_ev": {"mean": 2.84, "standard_deviation": 0.27, "sites": 6}, "notes_on_hse06": ["At 1 of the 6 sites a carrier lies mainly on the film's atoms beyond the defect's first neighbours at charge 0, in a trap that the film has anyway or that the defect made."]}, {"charges": "+2/−1", "above_valence_edge_in_hse06_ev": {"mean": 2.94, "standard_deviation": 0.19, "sites": 6}, "below_conduction_edge_in_hse06_ev": {"mean": 1.45, "standard_deviation": 0.35, "sites": 6}, "above_valence_edge_by_site_in_hse06_ev": [2.91, 2.98, 3.17, 2.93, 2.6, 3.03], "above_valence_edge_where_all_carriers_are_on_or_beside_the_defect_in_hse06_ev": {"mean": 2.89, "standard_deviation": 0.17, "sites": 5}, "above_valence_edge_in_r2scan_ev": {"mean": 2.26, "standard_deviation": 0.2, "sites": 6}, "notes_on_hse06": ["At 1 of the 6 sites a carrier lies mainly on the film's atoms beyond the defect's first neighbours at charge −1, in a trap that the film has anyway or that the defect made."]}], "vertical_levels": [{"from_charge": "+2", "to_charge": "+1", "above_valence_edge_in_hse06_ev": {"mean": 3.78, "standard_deviation": 0.19, "sites": 4}, "below_conduction_edge_in_hse06_ev": {"mean": 0.56, "standard_deviation": 0.25, "sites": 4}, "above_valence_edge_by_site_in_hse06_ev": [null, 3.6, null, 3.69, 3.79, 4.05], "notes_on_hse06": ["At 2 of the 6 sites there is no value, as a carrier lay away from the defect, the orbital nearest the gap wasn't the defect's, the changed state wasn't found on it, or a calculation failed. Any mean leaves such sites out."]}, {"from_charge": "+1", "to_charge": "+2", "above_valence_edge_in_hse06_ev": {"mean": 0.79, "standard_deviation": 0.72, "sites": 6}, "below_conduction_edge_in_hse06_ev": {"mean": 3.6, "standard_deviation": 0.86, "sites": 6}, "above_valence_edge_by_site_in_hse06_ev": [-0.17, 1.58, 1.44, 1.18, 0.56, 0.15], "notes_on_hse06": ["At 1 of the 6 sites it lies within the valence band."]}, {"from_charge": "+1", "to_charge": "0", "above_valence_edge_in_hse06_ev": {"mean": 3.3, "standard_deviation": 0.4, "sites": 6}, "below_conduction_edge_in_hse06_ev": {"mean": 1.08, "standard_deviation": 0.53, "sites": 6}, "above_valence_edge_by_site_in_hse06_ev": [2.91, 3.64, 3.6, 3.73, 3.15, 2.79]}, {"from_charge": "0", "to_charge": "+1", "above_valence_edge_in_hse06_ev": {"mean": 1.35, "standard_deviation": 0.72, "sites": 5}, "below_conduction_edge_in_hse06_ev": {"mean": 2.98, "standard_deviation": 0.88, "sites": 5}, "above_valence_edge_by_site_in_hse06_ev": [0.21, 1.97, 1.51, 1.94, null, 1.15], "notes_on_hse06": ["At 1 of the 6 sites there is no value, as a carrier lay away from the defect, the orbital nearest the gap wasn't the defect's, the changed state wasn't found on it, or a calculation failed. Any mean leaves such sites out."]}, {"from_charge": "0", "to_charge": "−1", "above_valence_edge_in_hse06_ev": {"mean": 4.34, "standard_deviation": 0.3, "sites": 2}, "below_conduction_edge_in_hse06_ev": {"mean": -0.11, "standard_deviation": 0.23, "sites": 2}, "above_valence_edge_by_site_in_hse06_ev": [null, 4.12, null, null, null, 4.55], "notes_on_hse06": ["At 4 of the 6 sites there is no value, as a carrier lay away from the defect, the orbital nearest the gap wasn't the defect's, the changed state wasn't found on it, or a calculation failed. Any mean leaves such sites out.", "At 1 of the 6 sites it lies within the conduction band."]}, {"from_charge": "−1", "to_charge": "0", "above_valence_edge_in_hse06_ev": {"mean": 2.03, "standard_deviation": 0.57, "sites": 5}, "below_conduction_edge_in_hse06_ev": {"mean": 2.37, "standard_deviation": 0.76, "sites": 5}, "above_valence_edge_by_site_in_hse06_ev": [1.54, 2.82, null, 1.75, 1.6, 2.45], "notes_on_hse06": ["At 1 of the 6 sites there is no value, as a carrier lay away from the defect, the orbital nearest the gap wasn't the defect's, the changed state wasn't found on it, or a calculation failed. Any mean leaves such sites out."]}, {"from_charge": "−1", "to_charge": "−2", "above_valence_edge_in_hse06_ev": {"mean": 4.32, "standard_deviation": 0.25, "sites": 5}, "below_conduction_edge_in_hse06_ev": {"mean": 0.09, "standard_deviation": 0.45, "sites": 5}, "above_valence_edge_by_site_in_hse06_ev": [4.13, 4.6, null, 4.35, 4.01, 4.49], "notes_on_hse06": ["At 3 of the 6 sites it lies within the conduction band.", "At 1 of the 6 sites there is no value, as a carrier lay away from the defect, the orbital nearest the gap wasn't the defect's, the changed state wasn't found on it, or a calculation failed. Any mean leaves such sites out."]}, {"from_charge": "−2", "to_charge": "−1", "above_valence_edge_in_hse06_ev": {"mean": 2.38, "standard_deviation": 0.44, "sites": 6}, "below_conduction_edge_in_hse06_ev": {"mean": 2.01, "standard_deviation": 0.6, "sites": 6}, "above_valence_edge_by_site_in_hse06_ev": [1.61, 2.54, 2.8, 2.35, 2.21, 2.76]}], "u_by_charge_in_hse06_ev": {"+1": {"mean": -0.72, "standard_deviation": 0.86, "sites": 5}, "0": {"mean": 1.12, "standard_deviation": 0.97, "sites": 4}, "−1": {"mean": -0.07, "standard_deviation": 0.58, "sites": 4}}, "states_in_hse06": [{"charge": "+2", "sites_by_where_its_carriers_lie": {"on or beside the defect": 6}, "sites_where_it_is_the_lowest_of_the_charges_tried_somewhere_in_the_gap": 6, "sites_by_unpaired_electrons": {"0": 6}, "sites_with_a_new_bond_between_anions": {"O–Si": 6, "N–Si": 3}, "bonds_of_the_added_Si": {"O": {"mean_number": 1.3, "mean_length_angstrom": 1.73}, "Hf": {"mean_number": 1.3, "mean_length_angstrom": 2.83}, "N": {"mean_number": 0.5, "mean_length_angstrom": 1.9}, "Si": {"mean_number": 0.5, "mean_length_angstrom": 2.34}}, "formation_energy_in_r2scan_ev": {"mean": 3.65, "standard_deviation": 0.97, "sites": 6}}, {"charge": "+1", "sites_by_where_its_carriers_lie": {"on or beside the defect": 6}, "sites_where_it_is_the_lowest_of_the_charges_tried_somewhere_in_the_gap": 1, "sites_by_unpaired_electrons": {"1": 6}, "sites_by_element_with_most_spin": {"Si": 5, "Hf": 1}, "sites_with_a_new_bond_between_anions": {"O–Si": 4, "N–Si": 2}, "spin_on_the_added_Si_where_the_state_has_unpaired_electrons": {"mean": 0.45, "standard_deviation": 0.19, "sites": 6}, "bonds_of_the_added_Si": {"Hf": {"mean_number": 2.0, "mean_length_angstrom": 2.9}, "O": {"mean_number": 0.8, "mean_length_angstrom": 1.72}, "Si": {"mean_number": 0.7, "mean_length_angstrom": 2.33}, "N": {"mean_number": 0.3, "mean_length_angstrom": 1.86}}, "formation_energy_in_r2scan_ev": {"mean": 5.92, "standard_deviation": 0.81, "sites": 6}}, {"charge": "0", "sites_by_where_its_carriers_lie": {"on or beside the defect": 5, "some trapped elsewhere in the film": 1}, "sites_where_it_is_the_lowest_of_the_charges_tried_somewhere_in_the_gap": 5, "sites_by_unpaired_electrons": {"0": 6}, "sites_with_a_new_bond_between_anions": {"O–Si": 4, "N–Si": 2}, "the_guests_spin_and_bonds_are_of": "the 5 of these sites with no carrier elsewhere", "bonds_of_the_added_Si": {"Hf": {"mean_number": 2.2, "mean_length_angstrom": 2.8}, "O": {"mean_number": 1.0, "mean_length_angstrom": 1.76}, "Si": {"mean_number": 0.6, "mean_length_angstrom": 2.37}, "N": {"mean_number": 0.2, "mean_length_angstrom": 2.01}}, "formation_energy_in_r2scan_ev": {"mean": 7.54, "standard_deviation": 0.48, "sites": 6}}, {"charge": "−1", "sites_by_where_its_carriers_lie": {"on or beside the defect": 5, "some trapped elsewhere in the film": 1}, "sites_where_it_is_the_lowest_of_the_charges_tried_somewhere_in_the_gap": 2, "sites_by_unpaired_electrons": {"1": 6}, "sites_by_element_with_most_spin": {"Si": 4, "Hf": 2}, "sites_with_a_new_bond_between_anions": {"O–Si": 2, "N–Si": 1}, "the_guests_spin_and_bonds_are_of": "the 5 of these sites with no carrier elsewhere", "spin_on_the_added_Si_where_the_state_has_unpaired_electrons": {"mean": 0.44, "standard_deviation": 0.21, "sites": 5}, "bonds_of_the_added_Si": {"Hf": {"mean_number": 2.4, "mean_length_angstrom": 2.7}, "Si": {"mean_number": 0.6, "mean_length_angstrom": 2.25}, "O": {"mean_number": 0.4, "mean_length_angstrom": 1.77}}, "formation_energy_in_r2scan_ev": {"mean": 10.45, "standard_deviation": 0.61, "sites": 6}}, {"charge": "−2", "sites_where_it_is_the_lowest_of_the_charges_tried_somewhere_in_the_gap": 6, "sites_by_unpaired_electrons": {"0": 6}, "sites_with_a_new_bond_between_anions": {"N–Si": 1, "O–Si": 1}, "bonds_of_the_added_Si": {"Hf": {"mean_number": 3.0, "mean_length_angstrom": 2.67}, "Si": {"mean_number": 0.7, "mean_length_angstrom": 2.27}, "O": {"mean_number": 0.2, "mean_length_angstrom": 1.78}, "N": {"mean_number": 0.2, "mean_length_angstrom": 1.97}}, "formation_energy_in_r2scan_ev": {"mean": 13.21, "standard_deviation": 0.63, "sites": 6}}], "film": {"cells": 6, "atoms_in_a_cell": {"Hf": 20, "N": 20, "O": 50, "Si": 20}, "atoms_of_all_its_cells_by_number_of_bonds_in_r2scan": {"Hf": {"4": 2, "5": 24, "6": 61, "7": 29, "8": 3, "9": 1}, "N": {"3": 69, "4": 50, "5": 1}, "O": {"2": 114, "3": 172, "4": 14}, "Si": {"4": 116, "5": 4}}, "density_in_r2scan_rvv10_g_per_cm3": 6.23, "static_dielectric_constant_in_r2scan": 11.96, "electronic_dielectric_constant_in_r2scan": 3.82, "gap_in_hse06_ev": 4.39, "gap_in_r2scan_ev": 3.43, "cells_found_to_trap_one_hole_stably_with_nothing_added_in_hse06": "6 of 6", "level_of_that_hole_above_valence_edge_in_hse06_ev": {"mean": 0.72, "standard_deviation": 0.17, "sites": 6}, "cells_found_to_trap_one_electron_stably_with_nothing_added_in_hse06": "6 of 6", "level_of_that_electron_above_valence_edge_in_hse06_ev": {"mean": 3.81, "standard_deviation": 0.25, "sites": 6}}, "run_times": ["a batch of r²SCAN relaxations in our DFT code, 165 runs (110 atoms): 11 to 995 s each on 16 vCPUs (AMD EPYC, Intel Xeon).", "a batch of HSE06 relaxations in our DFT code, 43 runs (2 to 110 atoms): 22 to 937 s each on 16 vCPUs (AMD EPYC).", "a batch of HSE06 single points in our DFT code, 6 runs (110 atoms): 308 to 685 s each on 16 vCPUs (AMD EPYC).", "a further HSE06 single point in our DFT code (110 atoms): 210 s on 16 vCPUs (Intel Xeon)."]}